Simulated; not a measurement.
{"formula": "PbMoO4", "space_group": "I4_1/a", "property": "the gap and the moments in a hybrid functional", "method": {"name": "a hybrid functional, starting from the crystal as relaxed in r²SCAN", "program": "dft", "settings": {"hybrid": "r2SCAN0"}, "run_in": "r²SCAN0", "as_run": ["The DFT code calculated the crystal as relaxed in r²SCAN, with no atom moved, in r²SCAN0, which has 25% exact exchange at every range, with the rest of exchange and correlation from r²SCAN."], "in_general": "Bands and any moments are made self-consistent in the hybrid from the ground state's magnetic order, with atoms held and without spin–orbit coupling. The less a crystal screens, the more exact exchange it needs. In our tests against 125 nonmagnetic solids' measured gaps, HSE06 was mostly nearer where PBE0 gave under 5 eV, which averaged 0.5 too wide. PBE0 was nearer above. Beyond 6.5 eV both fell short. The DFT code gives the levels and the moments, and our own scripts find the band edges among them.", "caveats": ["Spin–orbit coupling, which is left out, may narrow this gap. In our tests on 186 insulators with lead, pooled over methods from PBE and r²SCAN to hybrids and G₀W₀, it took 0.3 eV off the gap in the median, and up to 1.4."]}, "notes": ["The DFT code calculated the crystal as relaxed in r²SCAN, with no atom moved, in r²SCAN0, which has 25% exact exchange at every range, with the rest of exchange and correlation from r²SCAN."], "values": {"band_gap_by_r²SCAN0_in_eV": 4.69}, "structure": {"origin_choice": 2, "cell": {"a": 5.455, "c": 12.067}, "sites": [["Pb", "4a", 0, 0.25, 0.125], ["Mo", "4b", 0, 0.25, 0.625], ["O", "16f", 0.1385, 0.0165, 0.7063]], "relaxed_in": "r²SCAN", "starting_structure": "a measured one from the Crystallography Open Database"}, "notes_on_the_results": {"notes": ["Band gap (r²SCAN0): 4.69 eV, indirect, from a point near k = (0.34, 0.4, 0) to a point near k = (0.47, 0.03, 0.08). The least direct gap is 4.83 eV, at a point near k = (0.47, 0.01, 0). Spin–orbit coupling, which is left out, may narrow this gap. In our tests on 186 insulators with lead, pooled over methods from PBE and r²SCAN to hybrids and G₀W₀, it took 0.3 eV off the gap in the median, and up to 1.4. r²SCAN's own gap is 2.99 eV, and its least direct gap is 3.13 eV. Here k is in the reciprocal axes of the conventional cell."]}, "run_times": {"this_calculation": ["r²SCAN0 single point with band energies (12 atoms, 75 k-points, bands at 6 k-points): 76 s on 16 vCPUs (Intel Xeon)."]}}